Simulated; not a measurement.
{"material": "amorphous SiO₂/largely crystalline HfO₂ with an oxide layer of 75% Rb and 25% Nb", "family": "dipole layers between amorphous silica and largely crystalline hafnia", "design": {"dopant": "Nb", "codopant": "Rb", "share": 75}, "added_cations_1e14_per_cm2": {"Nb": 1.81, "Rb": 5.44}, "method": "Learned potentials made this structure. NEP89 quenched the two films, and PET-MAD relaxed them, and then, with every mass set to 25 u, melted the middle of the stack at 5000 K, held it at 3200 K for 4.5 ps, cooled it to 1400 K in 9 ps and then to 100 K, and relaxed it. r²SCAN at 500 eV (PAW, Γ point, dipole correction) then relaxed it for up to 12 steps, towards 0.12 eV/Å. Atoms tagged 0 stayed where the potentials put them, and those tagged 2 moved as one body. The undoped stacks' and crystalline oxides' values were calculated beforehand in the DFT code, with the same PAW files. A threshold shift is the vacuum step of a blank, which is the same stack with a layer of HfO₂, less this stack's.", "check_against_measurements": "This method missed its check: for six elements, differences between mean shifts were 0.32 V off, where 0.25 was allowed and predicting no change gives 0.44. That supports a large change's direction, and not its size. The other quantities are unchecked. No measured shift was compared for Nb. No measured shift was compared for Rb.", "limits": "There is no silicon channel, gate metal or fixed charge, and the layer was put at the interface by hand. The potentials have no explicit long-range electrostatics. PET-MAD's energies favour large dipoles more than r²SCAN's do, so it probably exaggerates differences between layers. The slab's free faces can set its gap. The melt's height is fixed by an assumed volume for each oxide, which the added thickness mostly repeats.", "note": "This is one small glass. Its step scatters from glass to glass by 0.6 to 1.2 V, depending on the layer, so only the mean of many is a prediction. A state's shares are as the DFT code divides it among the atoms, and another division would give other shares.", "zero_of_the_shifts": "The blank only adds HfO₂ to HfO₂, which should shift nothing, yet its vacuum step lies 0.26 ± 0.05 V from that of the stack with no layer, for an unknown cause. So the zero of these shifts is unsure by about that much, and those from the blank were mostly more negative than the measured ones.", "threshold_shift_of_all_cells_V": {"mean": -1.664, "standard_error": 0.115, "cells": 126, "mean_from_the_stack_with_no_layer": -1.396}, "r2SCAN": {"vacuum_step_hafnia_less_silica_eV": 3.256, "slab_gap_eV": 1.479, "highest_filled_state_shares": {"Si": 0.0, "O": 0.96, "Hf": 0.04, "Rb": 0.0, "Nb": 0.0}, "lowest_empty_state_shares": {"Si": 0.23, "O": 0.7, "Hf": 0.0, "Rb": 0.06, "Nb": 0.0}, "threshold_shift_V": -5.108, "largest_force_left_eV_per_angstrom": 0.104, "dopants": {"Nb": {"effective_coordination_number": 4.63, "oxygen_bond_angstrom": 1.923, "share_of_its_oxygens_on_Si": 0.0, "share_of_its_oxygens_on_Hf": 0.89}, "Rb": {"effective_coordination_number": 6.43, "oxygen_bond_angstrom": 2.973, "share_of_its_oxygens_on_Si": 0.44, "share_of_its_oxygens_on_Hf": 0.53}}, "Si_O_Si_bridges": 47, "oxygens_on_one_Si": 2, "O_O_bonds": 0}, "structure_from_the_learned_potentials": {"cell_angstrom": [10.5, 10.5, 30.0], "elements": "Si Si Si O O O O O Si O O O O O O O O O Si O Si O O O Si O O O O O Si O Si O O Si Si O Si Si Si O O O Si O O O Si O O Si O Si Si O O O O O O O O Si O O O Si Si O Si Si Hf O O Hf Hf O Hf O O O O O O Hf O Hf O Hf Hf O O Hf Hf O O O O Hf O O Hf O O O O Hf Hf Hf O Hf O O O O O Hf O O O O O Hf O Hf Hf O Hf O O O Hf O Hf O O O O O Hf O O O O O Rb O O Rb Rb Rb O O Rb Rb O O Nb Nb", "tags": "1010001100100101101101001010101101011000111101100110110100011001010110001221222122211212222212121222111211211122111121211121212211112222212111211111111111111111", "positions_angstrom": [[5.117, 8.072, 11.509], [5.356, 6.507, 6.088], [5.489, 1.66, 9.443], [4.18, 5.397, 5.927], [1.628, 4.806, 5.855], [1.114, 8.47, 8.022], [4.576, 2.424, 10.52], [4.788, 3.858, 12.634], [8.049, 5.33, 6.299], [6.78, 2.412, 8.752], [0.066, 1.66, 12.654], [6.089, 2.103, 6.236], [2.906, 4.525, 8.151], [2.836, 2.002, 12.634], [0.042, 10.028, 6.223], [8.771, 3.262, 11.776], [5.354, 6.541, 12.214], [6.75, 5.894, 5.494], [2.963, 5.592, 9.382], [6.249, 9.13, 12.205], [1.043, 8.726, 6.429], [5.65, 7.958, 9.919], [2.514, 9.02, 5.87], [9.442, 9.755, 8.556], [0.379, 1.799, 9.707], [4.476, 9.098, 7.774], [3.658, 8.536, 11.636], [7.927, 3.803, 6.808], [1.58, 10.097, 12.74], [8.487, 1.21, 7.005], [9.819, 4.213, 10.977], [1.62, 1.195, 10.53], [0.017, 8.71, 9.179], [0.115, 5.084, 12.102], [3.513, 2.834, 6.214], [1.559, 1.098, 12.169], [9.13, 1.664, 11.844], [0.571, 7.324, 5.769], [4.574, 1.642, 6.587], [4.758, 7.742, 8.608], [4.354, 2.364, 12.14], [9.482, 1.217, 10.321], [6.15, 0.398, 10.236], [5.301, 1.139, 12.66], [0.358, 5.767, 6.208], [0.356, 3.386, 10.025], [0.668, 9.151, 10.54], [5.62, 6.753, 7.67], [9.351, 6.058, 8.734], [1.628, 5.88, 10.258], [8.93, 5.063, 9.918], [4.083, 9.208, 6.193], [4.13, 5.129, 10.397], [1.449, 6.041, 11.878], [9.804, 0.37, 7.427], [9.571, 7.448, 9.468], [4.896, 7.964, 5.468], [0.142, 5.61, 7.829], [4.504, 1.344, 8.192], [7.822, 0.852, 12.319], [2.795, 5.508, 12.615], [0.369, 1.413, 8.132], [4.37, 0.25, 5.769], [4.307, 5.297, 12.017], [9.456, 5.36, 5.473], [1.098, 7.458, 12.5], [3.315, 7.041, 8.774], [0.499, 8.95, 12.178], [6.39, 0.213, 11.849], [8.207, 6.273, 7.62], [3.06, 4.377, 6.528], [7.349, 2.369, 7.216], [4.77, 5.812, 20.046], [9.897, 5.176, 24.475], [6.4, 7.983, 24.531], [8.233, 7.754, 20.363], [1.15, 9.134, 24.1], [9.899, 10.426, 24.476], [8.148, 3.883, 24.104], [9.426, 6.922, 15.962], [1.149, 7.664, 22.709], [1.147, 5.14, 22.517], [2.898, 5.176, 24.471], [9.883, 1.149, 20.856], [3.926, 3.636, 16.299], [2.899, 1.3, 23.001], [2.942, 6.535, 20.881], [8.151, 9.133, 24.104], [6.396, 2.733, 24.532], [6.398, 1.297, 23.006], [1.148, 3.884, 24.099], [8.146, 2.412, 22.718], [9.749, 1.939, 16.339], [2.9, 6.55, 23.001], [7.604, 6.258, 16.905], [4.657, 10.389, 22.518], [3.463, 6.947, 16.08], [2.9, 7.986, 24.526], [4.654, 5.14, 22.519], [4.649, 3.884, 24.102], [9.873, 6.558, 20.923], [1.517, 9.047, 16.788], [10.142, 8.028, 17.364], [8.149, 7.663, 22.715], [6.414, 2.631, 16.505], [6.06, 5.714, 18.212], [8.148, 5.137, 22.521], [1.143, 7.414, 20.368], [0.76, 0.557, 16.835], [2.919, 7.902, 17.77], [4.651, 7.664, 22.713], [9.896, 1.298, 23.004], [7.51, 0.741, 17.979], [1.042, 1.098, 18.63], [7.051, 8.259, 16.673], [6.483, 6.732, 20.809], [8.148, 10.388, 22.522], [4.656, 5.458, 16.683], [6.398, 5.174, 24.478], [3.607, 6.06, 18.436], [2.777, 1.294, 20.88], [8.582, 4.438, 16.932], [1.147, 10.389, 22.517], [8.076, 0.842, 19.947], [9.902, 7.985, 24.527], [6.247, 9.624, 17.718], [4.652, 9.134, 24.102], [1.146, 2.413, 22.71], [1.098, 0.079, 20.332], [4.552, 8.833, 18.28], [6.386, 1.419, 20.839], [10.161, 8.991, 20.171], [6.4, 6.547, 23.005], [4.649, 2.414, 22.712], [9.898, 6.549, 23.003], [6.399, 10.424, 24.48], [2.9, 10.426, 24.47], [2.202, 9.005, 19.732], [2.897, 2.736, 24.525], [1.056, 6.918, 18.435], [4.545, 2.009, 20.327], [4.556, 3.882, 20.026], [9.899, 2.735, 24.529], [7.31, 9.405, 19.661], [5.376, 0.204, 16.119], [2.676, 1.189, 16.117], [3.639, 9.148, 14.384], [4.495, 1.418, 18.438], [9.654, 9.876, 17.051], [0.787, 4.582, 15.769], [7.3, 8.987, 7.238], [8.126, 6.736, 13.28], [8.404, 2.715, 19.098], [9.558, 9.12, 12.734], [8.118, 10.119, 14.818], [0.178, 3.857, 20.137], [6.237, 5.805, 15.539], [8.672, 7.129, 18.552], [4.427, 1.778, 16.624], [8.152, 2.633, 17.232]]}, "structure_after_r2SCAN": {"cell_angstrom": [10.5, 10.5, 30.0], "elements": "Si Si Si O O O O O Si O O O O O O O O O Si O Si O O O Si O O O O O Si O Si O O Si Si O Si Si Si O O O Si O O O Si O O Si O Si Si O O O O O O O O Si O O O Si Si O Si Si Hf O O Hf Hf O Hf O O O O O O Hf O Hf O Hf Hf O O Hf Hf O O O O Hf O O Hf O O O O Hf Hf Hf O Hf O O O O O Hf O O O O O Hf O Hf Hf O Hf O O O Hf O Hf O O O O O Hf O O O O O Rb O O Rb Rb Rb O O Rb Rb O O Nb Nb", "tags": "1010001100100101101101001010101101011000111101100110110100011001010110001221222122211212222212121222111211211122111121211121212211112222212111211111111111111111", "positions_angstrom": [[5.127, 8.055, 11.488], [5.356, 6.507, 6.088], [5.489, 1.658, 9.456], [4.18, 5.397, 5.927], [1.628, 4.806, 5.855], [1.114, 8.47, 8.022], [4.585, 2.434, 10.521], [4.8, 3.874, 12.625], [8.049, 5.33, 6.299], [6.78, 2.412, 8.752], [0.102, 1.635, 12.632], [6.089, 2.103, 6.236], [2.906, 4.525, 8.151], [2.844, 2.034, 12.613], [0.042, 10.028, 6.223], [8.781, 3.205, 11.748], [5.368, 6.544, 12.209], [6.75, 5.894, 5.494], [2.967, 5.592, 9.392], [6.216, 9.13, 12.188], [1.043, 8.726, 6.429], [5.685, 7.949, 9.894], [2.514, 9.02, 5.87], [9.442, 9.755, 8.556], [0.39, 1.78, 9.718], [4.476, 9.098, 7.774], [3.643, 8.459, 11.523], [7.927, 3.803, 6.808], [1.664, 10.078, 12.711], [8.487, 1.21, 7.005], [9.808, 4.186, 10.972], [1.648, 1.188, 10.521], [0.017, 8.71, 9.179], [0.116, 5.062, 12.071], [3.513, 2.834, 6.214], [1.597, 1.087, 12.168], [9.153, 1.607, 11.856], [0.571, 7.324, 5.769], [4.574, 1.642, 6.587], [4.758, 7.742, 8.608], [4.367, 2.38, 12.15], [9.504, 1.17, 10.323], [6.157, 0.4, 10.241], [5.314, 1.157, 12.653], [0.358, 5.767, 6.208], [0.341, 3.37, 10.002], [0.72, 9.137, 10.51], [5.62, 6.753, 7.67], [9.351, 6.058, 8.734], [1.628, 5.877, 10.249], [8.931, 5.045, 9.897], [4.083, 9.208, 6.193], [4.145, 5.134, 10.389], [1.437, 6.03, 11.877], [9.804, 0.37, 7.427], [9.561, 7.454, 9.453], [4.896, 7.964, 5.468], [0.142, 5.61, 7.829], [4.504, 1.344, 8.192], [7.833, 0.817, 12.326], [2.798, 5.514, 12.59], [0.369, 1.413, 8.132], [4.37, 0.25, 5.769], [4.316, 5.308, 12.016], [9.456, 5.36, 5.473], [1.068, 7.449, 12.479], [3.315, 7.041, 8.774], [0.549, 8.964, 12.156], [6.392, 0.211, 11.868], [8.207, 6.273, 7.62], [3.06, 4.377, 6.528], [7.349, 2.369, 7.216], [5.162, 5.307, 20.131], [10.297, 4.627, 24.544], [6.8, 7.434, 24.6], [8.615, 7.261, 20.471], [1.55, 8.585, 24.169], [10.299, 9.877, 24.546], [8.548, 3.335, 24.173], [9.873, 6.466, 16.091], [1.549, 7.115, 22.778], [1.547, 4.591, 22.586], [3.297, 4.628, 24.54], [10.296, 0.596, 20.926], [4.387, 3.189, 16.351], [3.299, 0.752, 23.07], [3.33, 5.991, 20.936], [8.551, 8.584, 24.173], [6.796, 2.185, 24.601], [6.798, 0.748, 23.075], [1.548, 3.335, 24.168], [8.546, 1.864, 22.787], [10.186, 1.545, 16.474], [3.299, 6.002, 23.07], [8.02, 5.786, 17.024], [5.057, 9.841, 22.588], [3.866, 6.511, 16.131], [3.3, 7.438, 24.596], [5.054, 4.592, 22.588], [5.049, 3.335, 24.17], [10.263, 6.064, 20.984], [1.953, 8.622, 16.91], [10.522, 7.611, 17.498], [8.549, 7.114, 22.784], [6.868, 2.13, 16.545], [6.465, 5.251, 18.276], [8.548, 4.588, 22.59], [1.543, 6.888, 20.438], [1.198, 0.117, 16.906], [3.33, 7.435, 17.871], [5.051, 7.116, 22.782], [10.296, 0.749, 23.073], [7.945, 0.272, 18.048], [1.446, 0.59, 18.715], [7.499, 7.831, 16.69], [6.882, 6.224, 20.871], [8.548, 9.839, 22.59], [5.07, 5.026, 16.741], [6.798, 4.625, 24.547], [4.019, 5.584, 18.49], [3.178, 0.778, 20.937], [8.98, 3.988, 17.1], [1.547, 9.841, 22.586], [8.479, 0.347, 20.042], [10.302, 7.437, 24.596], [6.682, 9.147, 17.79], [5.052, 8.585, 24.171], [1.546, 1.864, 22.779], [1.526, -0.441, 20.412], [4.989, 8.344, 18.328], [6.778, 0.894, 20.905], [10.575, 8.473, 20.125], [6.8, 5.999, 23.074], [5.049, 1.866, 22.781], [10.298, 6.0, 23.072], [6.799, 9.875, 24.549], [3.3, 9.878, 24.539], [2.632, 8.475, 19.817], [3.297, 2.188, 24.594], [1.464, 6.431, 18.487], [4.949, 1.514, 20.429], [4.967, 3.376, 20.076], [10.299, 2.187, 24.598], [7.72, 8.912, 19.712], [5.765, -0.267, 16.168], [3.098, 0.76, 16.169], [3.737, 8.817, 14.55], [4.927, 0.956, 18.508], [10.082, 9.435, 16.96], [1.239, 4.201, 16.282], [7.269, 9.001, 7.441], [8.23, 6.826, 13.692], [8.807, 2.229, 19.238], [9.602, 9.218, 12.654], [8.4, 10.133, 14.99], [0.603, 3.311, 20.289], [6.668, 5.361, 15.61], [9.033, 6.676, 18.636], [4.874, 1.328, 16.704], [8.572, 2.173, 17.373]]}, "run_times": ["melt and quench of 2 cells with the learned potential PET-MAD, 64 runs (160 atoms): 2,134 to 6,205 s each on 4 vCPUs (AMD EPYC, Intel Xeon).", "r²SCAN relaxation, 126 runs (160 atoms): 122 to 906 s each on 16 vCPUs (AMD EPYC, Intel Xeon).", "HSE06 single point, 4 runs (160 atoms): 405 to 897 s each on 16 vCPUs (AMD EPYC, Intel Xeon)."]}